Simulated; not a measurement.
{"material": "amorphous Ta₀.₉Nb₀.₁O₂.₅ on 4H-SiC", "family": "amorphous insulators on GaN and silicon carbide", "design": {"channel": "4H-SiC", "host": "Ta", "guest": "Nb", "share": 0.1, "nitrogen": 0}, "what": "one cell of amorphous Ta₀.₉Nb₀.₁O₂.₅", "formula": "Nb3Ta25O70", "method": "Quenched from the melt with the learned potential PET-MAD, which also gave the vibrations, and relaxed with its cell in r²SCAN (our DFT code). The gap with vibrations is from one snapshot, so its difference from the gap at rest is noisy. A gap is at Γ. It passes over one filled level for every 20 anions, and up to as many empty ones that are spread over fewer than ten atoms. The optical permittivity is from r²SCAN in VASP.", "check_against_measurements": {"summary": "Barriers for holes were compared with 18 photoemission values from three groups, mostly of simple oxides on GaN. A change of insulator within one group's values was 0.63 eV off, against 1.03 eV for predicting no change, but among the metal oxides alone it was hardly better than predicting no change. Barriers for electrons failed the same check (1.6 eV off, no better than no change), and oxynitrides, the interface's own dipole and the other properties are unchecked.", "properties": {"barrier for holes": {"bar": "missed, with an error in a change of 0.63 eV, where 0.5 was allowed and predicting no change gives 1.03", "least_change_taken_as_resolved": "0.65 eV"}}, "failed": {"barrier for electrons": "an error in a change of 1.63 eV, against a bar of 0.50 and 1.60 for predicting no change"}}, "known_limit": "Against 12 measured cases on GaN and SiC, ten of this method's conduction edges were within about 0.8 eV, as often high as low. MgO's was about 3 eV too low, and that of an oxide of Al and Ti 1.5 eV too high. So a change in the barrier for electrons between insulators was no better than predicting none.", "caveats": ["By our own rule, a cell is partly crystallised if its cations' strongest Bragg peak is over half a perfect crystal's. Glassy ones have 0.15 to 0.4 of it, and some lie between.", "The hybrid's gaps of these glasses can miss those of real films by about 2 eV either way. Silica's is 9.9 eV against a measured 8.9 (Afanas'ev and Stesmans, 2000), and MgO's barriers on GaN are 2.3 eV for holes and 0.1 for electrons, against a measured 1.2 and 2.8 (Supardan and colleagues, 2019)."], "quench_ps": 13.8, "partly_crystallised": false, "density_g_cm3": 6.267, "optical_permittivity_zz": 3.816, "gap_ev": {"r2scan": 3.841, "hse06": 4.895, "dielectric_dependent_pbe0": 5.773, "dielectric_dependent_pbe0_with_vibrations": 5.46}, "cations": {"Nb": {"anions_around": 5.333, "median_bond_angstrom": 1.928}, "Ta": {"anions_around": 5.32, "median_bond_angstrom": 1.929}}, "largest_force_left_ev_angstrom": 0.057, "structure_from_learned_potential": {"lattice_angstrom": [[11.623, 0.0, 0.0], [0.0, 11.623, 0.0], [0.0, 0.0, 11.623]], "sites_fractional": [["O", 0.0254, 0.9523, 0.5885], ["Ta", 0.0858, 0.2117, 0.9475], ["Ta", 0.5045, 0.2552, 0.1673], ["O", 0.6401, 0.5403, 0.5665], ["Ta", 0.688, 0.0553, 0.536], ["Ta", 0.9046, 0.8417, 0.6255], ["O", 0.064, 0.2697, 0.4646], ["O", 0.7699, 0.9094, 0.5668], ["O", 0.6106, 0.3769, 0.754], ["O", 0.2327, 0.6274, 0.8507], ["O", 0.9395, 0.7994, 0.4486], ["O", 0.9962, 0.6932, 0.6542], ["O", 0.178, 0.0983, 0.5752], ["O", 0.2453, 0.7266, 0.372], ["O", 0.8047, 0.3853, 0.5971], ["Ta", 0.2943, 0.988, 0.0384], ["O", 0.0564, 0.2156, 0.1051], ["O", 0.3944, 0.4258, 0.821], ["O", 0.6555, 0.1923, 0.1618], ["Ta", 0.8194, 0.7703, 0.0535], ["O", 0.5255, 0.3064, 0.999], ["Ta", 0.6563, 0.6911, 0.5348], ["O", 0.9864, 0.1956, 0.6595], ["O", 0.4381, 0.8654, 0.3772], ["O", 0.7044, 0.67, 0.823], ["O", 0.7018, 0.123, 0.9599], ["O", 0.1278, 0.5235, 0.4376], ["O", 0.8786, 0.0898, 0.1835], ["O", 0.1977, 0.0893, 0.9455], ["Ta", 0.6406, 0.3702, 0.6], ["O", 0.4628, 0.6418, 0.7824], ["Ta", 0.7465, 0.5301, 0.9117], ["O", 0.8802, 0.5676, 0.4664], ["Ta", 0.0527, 0.0694, 0.1872], ["O", 0.5085, 0.3839, 0.2643], ["O", 0.5953, 0.5514, 0.9625], ["O", 0.8909, 0.8973, 0.7755], ["Ta", 0.4153, 0.4506, 0.3828], ["Ta", 0.3584, 0.3706, 0.9713], ["O", 0.0457, 0.0561, 0.3514], ["O", 0.2654, 0.8566, 0.56], ["Ta", 0.3291, 0.5553, 0.7405], ["Ta", 0.7443, 0.0582, 0.1051], ["O", 0.1172, 0.9169, 0.7974], ["Ta", 0.6518, 0.2538, 0.8784], ["O", 0.3243, 0.5115, 0.0317], ["O", 0.7465, 0.371, 0.9493], ["Ta", 0.5039, 0.9712, 0.2729], ["O", 0.7898, 0.704, 0.6262], ["O", 0.2422, 0.8435, 0.9884], ["Ta", 0.8829, 0.6927, 0.3536], ["O", 0.0088, 0.6239, 0.2762], ["O", 0.3256, 0.6409, 0.6001], ["O", 0.6496, 0.2145, 0.5535], ["O", 0.2156, 0.3139, 0.9235], ["O", 0.4461, 0.6074, 0.4114], ["Ta", 0.5646, 0.7104, 0.897], ["Ta", 0.1743, 0.611, 0.2928], ["O", 0.5296, 0.168, 0.8066], ["O", 0.0159, 0.4344, 0.6329], ["O", 0.9599, 0.7778, 0.9601], ["O", 0.5044, 0.3885, 0.5041], ["O", 0.6622, 0.7673, 0.0274], ["O", 0.4222, 0.0313, 0.95], ["Nb", 0.9102, 0.5608, 0.6268], ["O", 0.9923, 0.321, 0.8636], ["Ta", 0.1556, 0.3959, 0.5239], ["Ta", 0.2795, 0.6786, 0.0023], ["O", 0.7117, 0.7049, 0.3858], ["Nb", 0.0136, 0.1177, 0.5025], ["Ta", 0.1947, 0.9632, 0.6546], ["Ta", 0.3727, 0.7497, 0.4832], ["O", 0.289, 0.5003, 0.2755], ["O", 0.5448, 0.8676, 0.8384], ["O", 0.9763, 0.0934, 0.9022], ["O", 0.8313, 0.6026, 0.0256], ["Ta", 0.9068, 0.3127, 0.7245], ["O", 0.4041, 0.93, 0.1539], ["O", 0.8448, 0.7747, 0.2106], ["Ta", 0.486, 0.0115, 0.7913], ["O", 0.8204, 0.9361, 0.0142], ["O", 0.6149, 0.0189, 0.4039], ["O", 0.4591, 0.1279, 0.2628], ["O", 0.8521, 0.5012, 0.7738], ["Nb", 0.9946, 0.9283, 0.9054], ["O", 0.0381, 0.9542, 0.0783], ["O", 0.521, 0.7717, 0.5648], ["O", 0.3377, 0.9998, 0.7292], ["O", 0.2925, 0.3584, 0.4435], ["O", 0.6423, 0.9572, 0.1842], ["O", 0.238, 0.4387, 0.6581], ["O", 0.1915, 0.6664, 0.1375], ["O", 0.7778, 0.227, 0.7697], ["O", 0.853, 0.1052, 0.4975], ["O", 0.5817, 0.0125, 0.6533], ["O", 0.3516, 0.2713, 0.1103], ["O", 0.2157, 0.0537, 0.1725], ["O", 0.4312, 0.7146, 0.0102]]}, "structure_after_r2scan": {"lattice_angstrom": [[11.961, 0.181, 0.237], [0.181, 11.55, 0.136], [0.237, 0.136, 11.368]], "sites_fractional": [["O", 0.0409, 0.9566, 0.5942], ["Ta", 0.086, 0.212, 0.9411], ["Ta", 0.4983, 0.253, 0.1638], ["O", 0.6805, 0.5473, 0.5816], ["Ta", 0.6523, 0.0498, 0.5482], ["Ta", 0.8736, 0.9022, 0.6089], ["O", 0.1268, 0.2612, 0.458], ["O", 0.7069, 0.8868, 0.6141], ["O", 0.6283, 0.3916, 0.7563], ["O", 0.2062, 0.6205, 0.861], ["O", 0.9127, 0.8481, 0.4473], ["O", 0.0604, 0.6464, 0.6511], ["O", 0.212, 0.0702, 0.5591], ["O", 0.2644, 0.739, 0.3791], ["O", 0.8081, 0.3529, 0.5613], ["Ta", 0.2909, 0.9912, 0.0475], ["O", 0.0411, 0.2147, 0.1016], ["O", 0.3904, 0.4223, 0.8079], ["O", 0.6425, 0.1795, 0.1599], ["Ta", 0.8129, 0.7484, 0.0412], ["O", 0.5203, 0.2986, 0.9887], ["Ta", 0.6739, 0.7097, 0.594], ["O", 0.9823, 0.1851, 0.6197], ["O", 0.4437, 0.8758, 0.3958], ["O", 0.6592, 0.6637, 0.775], ["O", 0.7143, 0.1189, 0.9584], ["O", 0.134, 0.5236, 0.4144], ["O", 0.8654, 0.0807, 0.1871], ["O", 0.1938, 0.0908, 0.9459], ["Ta", 0.6556, 0.3789, 0.5889], ["O", 0.4065, 0.6608, 0.8296], ["Ta", 0.7221, 0.5134, 0.8726], ["O", 0.9082, 0.5862, 0.4574], ["Ta", 0.0353, 0.0656, 0.1829], ["O", 0.508, 0.3888, 0.2451], ["O", 0.5847, 0.5525, 0.9503], ["O", 0.8885, 0.9189, 0.7741], ["Ta", 0.4302, 0.4683, 0.3726], ["Ta", 0.3551, 0.3645, 0.9681], ["O", 0.0295, 0.0629, 0.3537], ["O", 0.2753, 0.8243, 0.5953], ["Ta", 0.3049, 0.5488, 0.7462], ["Ta", 0.7387, 0.0478, 0.1084], ["O", 0.1106, 0.9002, 0.8106], ["Ta", 0.6576, 0.2466, 0.8719], ["O", 0.3356, 0.508, 0.0266], ["O", 0.7342, 0.3696, 0.9509], ["Ta", 0.5017, 0.977, 0.2795], ["O", 0.842, 0.7244, 0.6411], ["O", 0.2617, 0.8483, 0.9842], ["Ta", 0.8832, 0.7181, 0.3623], ["O", 0.0346, 0.6992, 0.2976], ["O", 0.3484, 0.6108, 0.5982], ["O", 0.6367, 0.21, 0.5721], ["O", 0.2108, 0.3201, 0.9314], ["O", 0.4658, 0.6243, 0.3969], ["Ta", 0.5438, 0.7122, 0.9064], ["Ta", 0.1875, 0.6385, 0.2947], ["O", 0.5483, 0.1561, 0.8018], ["O", 0.0111, 0.4187, 0.5976], ["O", 0.954, 0.766, 0.9585], ["O", 0.5449, 0.4089, 0.4772], ["O", 0.6616, 0.7658, 0.0022], ["O", 0.411, 0.0565, 0.9575], ["Nb", 0.9376, 0.5805, 0.6238], ["O", 0.0073, 0.3051, 0.8261], ["Ta", 0.1667, 0.4057, 0.5193], ["Ta", 0.2931, 0.6787, 0.9895], ["O", 0.7276, 0.7259, 0.4353], ["Nb", 0.0712, 0.1124, 0.5018], ["Ta", 0.1959, 0.9394, 0.6685], ["Ta", 0.3934, 0.7423, 0.4916], ["O", 0.3104, 0.5258, 0.277], ["O", 0.525, 0.8732, 0.8393], ["O", 0.9801, 0.0907, 0.9093], ["O", 0.8101, 0.5964, 0.9716], ["Ta", 0.9097, 0.3127, 0.6961], ["O", 0.3991, 0.9419, 0.1638], ["O", 0.8254, 0.7253, 0.2031], ["Ta", 0.4644, 0.016, 0.7958], ["O", 0.8158, 0.9213, 0.021], ["O", 0.617, 0.0269, 0.3977], ["O", 0.4512, 0.134, 0.276], ["O", 0.8547, 0.4833, 0.7507], ["Nb", 0.9799, 0.9244, 0.9082], ["O", 0.0271, 0.9421, 0.0851], ["O", 0.5214, 0.757, 0.5853], ["O", 0.3142, 0.0018, 0.7517], ["O", 0.3207, 0.388, 0.4635], ["O", 0.6337, 0.9445, 0.1828], ["O", 0.2119, 0.4407, 0.6724], ["O", 0.2016, 0.6692, 0.1278], ["O", 0.788, 0.2313, 0.7666], ["O", 0.8201, 0.0479, 0.5549], ["O", 0.5188, 0.0131, 0.6338], ["O", 0.3487, 0.2662, 0.1111], ["O", 0.1957, 0.0472, 0.1773], ["O", 0.4377, 0.7171, 0.0386]]}, "run_times": ["r²SCAN and HSE06 on the channel's crystal in our DFT code (8 atoms): 8 s on 16 vCPUs (Intel Xeon).", "melt, quench and vibrations of the glass with PET-MAD, 6 runs (98 atoms): 965 to 2,458 s each on 4 vCPUs (AMD EPYC, Intel Xeon).", "r²SCAN relaxation of the glass in our DFT code, 6 runs (98 atoms): 195 to 579 s each on 16 vCPUs (AMD EPYC, Intel Xeon).", "levels of the glass in our DFT code, once with HSE06 and twice with dielectric-dependent PBE0, 6 runs (98 atoms): 255 to 442 s each on 16 vCPUs (AMD EPYC, Intel Xeon).", "melt and quench of the insulator on the channel with PET-MAD, 10 runs (271 atoms): 1,067 to 1,837 s each on 16 vCPUs (AMD EPYC).", "r²SCAN relaxation of the stack in our DFT code, 10 runs (367 atoms): 214 to 803 s each on 16 vCPUs (AMD EPYC, Intel Xeon)."]}